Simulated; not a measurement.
{"formula": "RuS3Cl8", "space_group": "P-1", "property": "band gap", "method": {"name": "HSE06, without phonons or spin–orbit coupling, but for the values that name the coupling", "program": "dft", "known_error": ""}, "notes": ["If this gap lies between the filled and the empty d levels of Ru, excitations within that shell can absorb light far below it.", "HSE06's band edges were sought on its k-mesh, at points where the ground state's bands lie at or near their edges, and where its own levels pointed to a narrower gap. So a place that symmetry doesn't fix is usually taken from those bands, and is only rough.", "Coordinates of k are in the reciprocal axes of the conventional cell."], "values": {"band_gap_eV": 3.13, "gap_type": "indirect", "valence_top_at": "zone-boundary point k = (0, 0.5, −0.5)", "conduction_bottom_at": "zone-boundary point k = (0.5, −0.5, 0)", "least_direct_gap_eV": 3.19, "least_direct_gap_at": "near k = (−0.53, 0.27, 0.33)", "band_gap_with_spin_orbit_eV": 3.12}, "structure": {"cell": {"a": 7.679, "b": 7.937, "c": 10.717, "alpha": 104.33, "beta": 98.06, "gamma": 108.21}, "sites": [["Ru", "2i", 0.1142, 0.1618, 0.17], ["S", "2i", 0.0246, 0.3831, 0.2832], ["S", "2i", 0.3273, 0.3466, 0.0892], ["S", "2i", 0.333, 0.2042, 0.3451], ["Cl", "2i", 0.0361, 0.5785, 0.1864], ["Cl", "2i", 0.1218, 0.8733, 0.0282], ["Cl", "2i", 0.142, 0.0382, 0.7694], ["Cl", "2i", 0.2157, 0.5552, 0.4604], ["Cl", "2i", 0.2253, 0.0876, 0.4832], ["Cl", "2i", 0.4977, 0.0526, 0.2912], ["Cl", "2i", 0.4736, 0.7623, 0.964], ["Cl", "2i", 0.5084, 0.5758, 0.2436]], "relaxed_in": "r²SCAN+rVV10", "starting_structure": "a calculated one from the Materials Project"}, "ground_state": {"method": "r²SCAN+rVV10", "program": "dft", "energy_above_hull_meV_per_atom": 0, "band_gap_eV": 2.17, "magnetic_order": "none"}, "notes_on_the_results": {"notes": ["The gap with spin–orbit coupling is HSE06's, less the 0.01 eV that the coupling takes from the gap in r²SCAN on this structure."]}, "run_times": {"this_property": ["HSE06 single point with band energies (24 atoms, 18 k-points, bands at 9 k-points): 35 s on 32 vCPUs (Intel Xeon).", "r²SCAN single point (24 atoms, 18 k-points): 26 s on 4 vCPUs (Intel Xeon).", "r²SCAN single point (24 atoms, 75 k-points): 31 s on 16 vCPUs (Intel Xeon).", "r²SCAN single point with band energies, 3 runs (24 atoms, 18 k-points): from 8 s (bands at 15 k-points) to 39 s (bands at 91 k-points) on 16 vCPUs (Intel Xeon), summing to 75 s.", "r²SCAN+SOC single point with band energies (24 atoms, 18 k-points, with a search for the band edges over many further k-points): 13 s on 16 vCPUs (AMD EPYC).", "Together these used 52 vCPU-minutes.", "Of these, the runs added for a study of the band edges with spin–orbit coupling (methods run: r²SCAN, r²SCAN+SOC) used 33 vCPU-minutes.", "A calculation may also rest on runs that weren't added for it."]}}